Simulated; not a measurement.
{"formula": "Y2AgCuO4", "space_group": "P-6m2", "property": "Bader charges", "method": {"name": "r²SCAN, with Bader's analysis of the density", "program": "our DFT code", "known_error": "In our tests on over 100 crystals, our DFT code's and VASP's mean charges of an element differed by 0.01 e in the median, and by about 0.3 e at most, in perchlorates, where our DFT code's match a calculation with all the electrons."}, "notes": ["A Bader charge is not an oxidation state: in a salt it's usually smaller, and in an alloy it also counts how the atoms share the space.", "Our own script averages the atoms' charges, and gives any maximum of the density on a bond between two like atoms of a non-metal or metalloid to those atoms.", "The remaining notes are on the crystal's structure and ground state.", "r²SCAN binds monovalent Cu in oxides too weakly against divalent Cu and the metal, by about 0.1 eV for each Cu atom in our test against measurement. So it makes Cu₂O unstable against CuO and Cu, though the real one is stable.", "r²SCAN puts Cu's and Ag's filled d levels too high, so such a compound's gap is typically 0.8 to 1.5 eV too narrow, and can close."], "values": {"mean_charges_e": {"Ag": 0.48, "Y": 2.23, "Cu": 0.55, "O": -1.37}, "mean_basin_volumes_Å3": {"Ag": 24.0, "Y": 12.7, "Cu": 19.2, "O": 14.7}}, "structure": {"cell": {"a": 3.518, "c": 11.87}, "sites": [["Ag", "1a", 0, 0, 0], ["Y", "2h", "1/3", "2/3", 0.2607], ["Cu", "1f", "2/3", "1/3", 0.5], ["O", "2g", 0, 0, 0.1734], ["O", "2i", "2/3", "1/3", 0.3476]], "relaxed_in": "r²SCAN", "starting_structure": "a calculated one from the Open Quantum Materials Database"}, "ground_state": {"method": "r²SCAN", "program": "our DFT code", "energy_above_hull_meV_per_atom": 76, "magnetic_order": "none"}, "run_times": {"this_property": ["Our DFT code, r²SCAN single point with Bader charges (8 atoms, 484 k-points): 18 s on 4 vCPUs (AMD EPYC)."]}}